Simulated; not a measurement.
{"formula": "CsRbPaBr6", "space_group": "P-31c", "property": "band gap", "method": {"name": "HSE06, without phonons or spin–orbit coupling", "program": "dft", "known_error": "We have no test on such magnets, and in our tests on four magnetic dioxides of actinides HSE06 missed the measured gap by 0.3 eV on average."}, "notes": ["HSE06's band edges were sought on its k-mesh, at points where the ground state's bands lie at or near their edges, and where its own levels pointed to a narrower gap. So a place that symmetry doesn't fix is usually taken from those bands, and is only rough.", "Spin–orbit coupling, which is left out, splits a partly filled f shell, and may change this gap markedly.", "Coordinates of k are in the reciprocal axes of the conventional cell.", "The remaining notes are on the crystal's structure and ground state.", "Few compounds of Pa have been made, so a missing competing phase is likelier than usual.", "A partly filled 5f shell has several states in r²SCAN, and a calculation can end in one that is up to 0.1 eV per atom above the lowest, with another gap and another ranking of the magnetic orders.", "r²SCAN puts the filled 5f levels of protactinium too high and the empty ones too low, so the real gap may be much wider than r²SCAN's, as it was by 1.5 to 2 eV in our tests of three dioxides.", "r²SCAN+rVV10 can choose the wrong magnetic order, or give one to a crystal that really has none."], "caution": "The crystal's structure or ground state is in some doubt; see the notes after the results.", "values": {"band_gap_eV": 3.38, "gap_type": "direct", "valence_top_at": "near k = (0.33, 0.33, 0.3)", "conduction_bottom_at": "near k = (0.33, 0.33, 0.3)", "least_direct_gap_eV": 3.38, "band_gap_with_spin_orbit_eV": null}, "structure": {"cell": {"a": 8.647, "c": 11.716}, "sites": [["Cs", "2c", "1/3", "2/3", 0.25], ["Rb", "2b", 0, 0, 0], ["Pa", "2d", "2/3", "1/3", 0.25], ["Br", "12i", 0.072, 0.3946, 0.6141]], "relaxed_in": "r²SCAN+rVV10", "starting_structure": "a calculated one from the Alexandria database"}, "ground_state": {"method": "r²SCAN+rVV10", "program": "dft", "energy_above_hull_meV_per_atom": 66, "band_gap_eV": 1.27, "band_gap_with_spin_orbit_eV": 1.02, "magnetic_order": "ferromagnetic", "kind_of_order_is_decided_in_this_method": false}, "notes_on_the_results": {"notes": ["Both edges belong to the majority spin.", "The valence bands are as high at Γ, to within 0.01 eV.", "HSE06 with spin–orbit coupling isn't set up here for magnets. The change that the coupling makes in r²SCAN+rVV10 would leave a gap of 3.13 eV, but what it does to this partly filled shell there needn't hold in HSE06.", "The remaining notes are on the crystal's structure and ground state.", "The ground state's moments on protactinium are the spins alone, without the orbital moments that spin–orbit coupling brings. The real moments on protactinium, and their order, may be quite different, or they may vanish.", "The magnetic order is undecided, since the lowest states are too close to rank with confidence. The spins lie 7.7 Å or more apart and hardly couple, so they would be paramagnetic at all but the lowest temperatures."]}, "run_times": {"this_property": ["HSE06 single point with band energies (18 atoms, 12 k-points, bands at 3 k-points, spin-polarised): 8.8 min on 16 vCPUs (Intel Xeon).", "HSE06 single point with band energies (18 atoms, 12 k-points, bands at 3 k-points, spin-polarised): 4.0 min on 32 vCPUs (Intel Xeon).", "PBEsol+U single point, 2 runs (18 atoms, 3 k-points, spin-polarised): 15 to 23 s each on 4 vCPUs (Intel Xeon).", "PBEsol+U search for the lowest filling of the orbitals (18 atoms, 3 k-points, spin-polarised, light settings): 15 s on 4 vCPUs (Intel Xeon).", "Together these used 4.5 vCPU-hours."]}}